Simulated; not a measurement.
{"formula": "ScZrPd4Ga2", "space_group": "P-6m2", "property": "relaxed structure and formation energy", "method": {"name": "r²SCAN", "program": "dft", "known_error": "On alloys and other crystals with few anions or none in our tests, it missed measured formation enthalpies by 0.05 eV per atom and volumes by 1.5% on average. Its competing phases and elements may have used any of our builds. Put on one zero, their energies agreed within 0.13 meV per atom in nine of ten, but about one magnetic run in fifty ended in another state."}, "notes": ["A learned potential took the relaxation's first steps, and DFT finished it. No distortion of lower symmetry was looked for, except any that an order of spins or orbitals brings, so the crystal may be unstable against one.", "The hull is built from a list of measured and predicted phases of these elements, in the same method. Most of those were relaxed by a learned potential and then loosely by DFT, which in a few left the potential's cell as it was.", "In our tests the cohesive energies of 22 transition metals missed by 0.4 eV per atom on average, and a compound carries its elements' errors in proportion.", "The states at the Fermi level are averaged over about 0.1 eV.", "A label such as Pd1 counts that element's sites, in the structure's order.", "Our list of phases has no other structure of this formula, so none was compared."], "structure": {"cell": {"a": 4.283, "c": 8.567}, "sites": [["Sc", "1a", 0, 0, 0], ["Zr", "1d", "1/3", "2/3", 0.5], ["Pd", "2g", 0, 0, 0.3376], ["Pd", "2h", "1/3", "2/3", 0.1654], ["Ga", "2i", "2/3", "1/3", 0.2456]], "relaxed_in": "r²SCAN", "before_relaxation": {"source": "a calculated one from the Open Quantum Materials Database", "space_group": "P-6m2", "cell": {"a": 4.328, "c": 8.606}, "sites": [["Sc", "1a", 0, 0, 0], ["Zr", "1d", "1/3", "2/3", 0.5], ["Pd", "2g", 0, 0, 0.3369], ["Pd", "2h", "1/3", "2/3", 0.1645], ["Ga", "2i", "2/3", "1/3", 0.2468]]}}, "values": {"formation_energy_eV_per_atom": -0.822, "energy_above_hull_meV_per_atom": 23, "cohesive_energy_eV_per_atom": 4.8, "band_gap_eV": 0.0, "states_at_fermi_level_per_eV_per_atom": 0.63, "unenhanced_sommerfeld_coefficient_mJ_per_K2_per_mol_of_atoms": 1.5, "density_g_per_cm3": 8.56, "volume_Å3_per_atom": 17.01, "magnetic_order": "none", "dimensions_of_bonding": 3, "is_polar": false, "nearest_neighbours_Å": {"Pd–Ga": 2.57, "Zr–Pd": 2.84, "Sc–Pd": 2.85}, "neighbours": {"Sc": "8 Pd (6 at 2.85 and 2 at 2.89 Å) and 6 Ga at 3.25 Å", "Zr": "8 Pd (6 at 2.84 and 2 at 2.87 Å) and 6 Ga at 3.30 Å", "Pd1": "3 Ga at 2.60 Å, 4 Pd (1 at 2.78 and 3 at 2.88 Å), 3 Zr at 2.84 Å and 1 Sc at 2.89 Å", "Pd2": "3 Ga at 2.57 Å, 4 Pd (1 at 2.83 and 3 at 2.88 Å), 3 Sc at 2.85 Å and 1 Zr at 2.87 Å", "Ga": "6 Pd (3 at 2.57 and 3 at 2.60 Å), 3 Sc at 3.25 Å and 3 Zr at 3.30 Å"}, "lowest_mixture_of_other_formulas": [{"formula": "ScPd3Ga2", "space_group": "P6_3/mmc", "share_of_atoms": 0.273, "formation_energy_eV_per_atom": -0.824, "structure_is_by_analogy": true}, {"formula": "ScPd2Ga", "space_group": "Fm-3m", "share_of_atoms": 0.273, "formation_energy_eV_per_atom": -0.882, "structure_is_from": "the Materials Project"}, {"formula": "ZrPdGa", "space_group": "P2_1/m", "share_of_atoms": 0.273, "formation_energy_eV_per_atom": -0.814, "structure_is_by_analogy": true}, {"formula": "ScZr3Pd12", "space_group": "P4/mmm", "share_of_atoms": 0.182, "formation_energy_eV_per_atom": -0.869, "structure_is_from": "Alexandria"}], "energy_above_that_mixture_meV_per_atom": 23}, "notes_on_the_results": {"notes": ["The formation energy is relative to hcp Sc (ferromagnetic in r²SCAN, unlike the real metal; the moments lower that metal by about 40 meV per Sc atom), ω-Zr (lower in r²SCAN than its usual form), fcc Pd (ferromagnetic in r²SCAN, unlike the real metal; the moments lower that metal by about 10 meV per Pd atom) and α-Ga.", "No lower state came from starting with parallel spins."]}, "run_times": {"relaxation_and_ground_state": ["The learned potential PET-MAD, first guess at the structure, which DFT may not use (8 atoms): 16 s on 4 vCPUs (Intel Xeon).", "r²SCAN single point, 5 runs (8 atoms): from 6 s (256 k-points, light settings) to 28 s (864 k-points) on 4 vCPUs, summing to 78 s.", "r²SCAN relaxation (8 atoms, 405 k-points, 5 steps): 31 s on 4 vCPUs (AMD EPYC).", "r²SCAN single point with band energies (8 atoms, 405 k-points, bands at 147 k-points): 32 s on 4 vCPUs (AMD EPYC).", "Together these used 10 vCPU-minutes."]}}